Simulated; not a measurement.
{"formula": "CsYAs2S7", "space_group": "C2", "property": "electric field gradients and quadrupole couplings", "method": {"name": "r²SCAN+rVV10", "program": "dft", "known_error": "In our tests on 74 crystals, 83 quadrupole couplings of various elements lay typically 10% from the measured ones, and within 25% four times in five, though small ones can be far off."}, "notes": ["The gradients are for atoms at rest. Vzz is the tensor's principal value of largest size. A coupling is the size of eQVzz/h, for the isotope's tabulated quadrupole moment Q (Stone, IAEA, INDC(NDS)-0833, 2021). A site's number counts its element's sites in the structure's order.", "The remaining notes are on the crystal's structure and ground state.", "The gap in r²SCAN+rVV10 is typically 20 to 30% too narrow, by our tests."], "caution": "Some of these results are doubtful; see the notes after them.", "structure": {"cell": {"a": 9.208, "b": 10.254, "c": 6.648, "beta": 99.16}, "sites": [["Cs", "2a", 0, 0, 0], ["Y", "2b", 0, 0.6186, 0.5], ["As", "4c", 0.1924, 0.2656, 0.5973], ["S", "2b", 0, 0.128, 0.5], ["S", "4c", 0.1226, 0.4273, 0.7616], ["S", "4c", 0.1631, 0.6468, 0.1924], ["S", "4c", 0.2083, 0.7968, 0.6692]], "relaxed_in": "r²SCAN+rVV10", "starting_structure": "a calculated one from the Open Quantum Materials Database"}, "values": {"sites": {"Cs": {"Vzz_1e21_V_per_m2": 4.54, "asymmetry": 0.5, "isotope": "133Cs", "quadrupole_coupling_size_MHz": 0.377, "highest_NQR_line_MHz": 0.079}, "Y": {"Vzz_1e21_V_per_m2": 1.97, "asymmetry": 0.98}, "As": {"Vzz_1e21_V_per_m2": 8.08, "asymmetry": 0.11, "Vzz_axis": "towards a neighbouring S", "isotope": "75As", "quadrupole_coupling_size_MHz": 60.7, "highest_NQR_line_MHz": 30.4}, "S1": {"Vzz_1e21_V_per_m2": -22.0, "asymmetry": 0.43, "isotope": "33S", "quadrupole_coupling_size_MHz": 36.9, "highest_NQR_line_MHz": 19.0}, "S2": {"Vzz_1e21_V_per_m2": 22.8, "asymmetry": 0.05, "isotope": "33S", "quadrupole_coupling_size_MHz": 38.3, "highest_NQR_line_MHz": 19.2}, "S3": {"Vzz_1e21_V_per_m2": 21.2, "asymmetry": 0.05, "isotope": "33S", "quadrupole_coupling_size_MHz": 35.5, "highest_NQR_line_MHz": 17.8}, "S4": {"Vzz_1e21_V_per_m2": 22.1, "asymmetry": 0.09, "isotope": "33S", "quadrupole_coupling_size_MHz": 37.0, "highest_NQR_line_MHz": 18.5}}}, "ground_state": {"method": "r²SCAN+rVV10", "program": "dft", "energy_above_hull_meV_per_atom": 54, "magnetic_order": "none"}, "notes_on_the_results": {"notes": ["Among the atoms of As, Vzz lies along 2 different directions.", "By Löwdin's projections, As's p orbital along the axis of Vzz holds 0.91 electrons, and the two across it 0.91 each on average. These counts move charge from anions to cations, so they compare only between sites with like neighbours, and to about 0.03 electron. In our tests an imbalance of under 0.2 electron followed the gradient poorly.", "Where the asymmetry is near 1, Vzz's sign and axis say little."]}, "run_times": {"this_property": ["r²SCAN+rVV10 single point with electric field gradients (11 atoms, 128 k-points): 7 s on 16 vCPUs (AMD EPYC).", "r²SCAN+rVV10 single point (11 atoms, 128 k-points): 14 s on 16 vCPUs (Intel Xeon).", "Together these used 5.6 vCPU-minutes."]}}